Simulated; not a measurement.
{"formula": "RhRuF6", "space_group": "R-3", "property": "electric field gradients and quadrupole couplings", "method": {"name": "r²SCAN", "program": "dft", "known_error": "In our tests on 74 crystals, none a known magnet or with a U, 83 quadrupole couplings lay typically 10% from the measured ones, but small ones can be far off, and in four salts with nearly degenerate d orbitals Fe's Mössbauer splittings were mostly 1.6 to 3 times too large."}, "notes": ["The gradients are for atoms at rest. Vzz is the tensor's principal value of largest size. A coupling is the size of eQVzz/h, for the isotope's tabulated quadrupole moment Q (Stone, IAEA, INDC(NDS)-0833, 2021).", "The gradients are those of the magnetic state, whose order, uneven filling of the orbitals or slight distortion can give a site a gradient or an asymmetry that the structure's symmetry forbids. Where it makes a site's atoms differ, the largest is given. An NQR line leaves out the hyperfine field of that order, which would split it.", "The remaining notes are on the crystal's structure and ground state.", "r²SCAN can choose the wrong magnetic order, or give one to a crystal that really has none."], "caution": "The crystal's structure or ground state is in some doubt; see the notes after the results.", "structure": {"cell": {"a": 4.935, "c": 13.653}, "sites": [["Rh", "3a", 0, 0, 0], ["Ru", "3b", 0, 0, 0.5], ["F", "18f", 0.0048, 0.3414, 0.2508]], "relaxed_in": "r²SCAN", "starting_structure": "a calculated one from the Open Quantum Materials Database"}, "values": {"sites": {"Rh": {"Vzz_1e21_V_per_m2": -0.45, "asymmetry": 0.12}, "Ru": {"Vzz_1e21_V_per_m2": 17.7, "asymmetry": 0.01, "Vzz_axis": "along c", "isotope": "101Ru", "quadrupole_coupling_size_MHz": 197, "highest_NQR_line_MHz": 59.1}, "F": {"Vzz_1e21_V_per_m2": 16.6, "asymmetry": 0.49}}}, "ground_state": {"method": "r²SCAN", "program": "dft", "energy_above_hull_meV_per_atom": 0, "magnetic_order": "antiferromagnetic", "kind_of_order_is_decided_in_this_method": false}, "notes_on_the_results": {"notes": ["By Löwdin's projections, Ru's d orbitals hold 6.16 electrons, and dxy + dx²−y² − (dxz + dyz)/2 − dz² is +0.53, with z along the axis of Vzz. These counts move charge from anions to cations, so they compare only between sites with like neighbours, and to about 0.03 electron. A positive imbalance makes Vzz more positive, but uneven p orbitals, which aren't counted, often outweigh it.", "The remaining notes are on the crystal's structure and ground state.", "The magnetic order is undecided, since the lowest states are too close to rank with confidence.", "Without a U, the gap in r²SCAN of a compound with moments on an open d shell can be several times too narrow.", "The ground state leaves out spin–orbit coupling, which is strong on Ru, and can change or remove the moments, and with them the order and any gap."]}, "run_times": {"this_property": ["r²SCAN single point with electric field gradients (16 atoms, 216 k-points, spin-polarised): 22 s on 16 vCPUs (AMD EPYC).", "r²SCAN single point (16 atoms, 216 k-points, spin-polarised): 29 s on 16 vCPUs (AMD EPYC).", "Together these used 14 vCPU-minutes."]}}